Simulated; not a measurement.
{"material": "amorphous SiO₂/largely crystalline HfO₂ with an oxide layer of 75% Tc and 25% Ge", "family": "dipole layers between amorphous silica and largely crystalline hafnia", "design": {"dopant": "Ge", "codopant": "Tc", "share": 75}, "added_cations_1e14_per_cm2": {"Ge": 1.81, "Tc": 5.44}, "method": "Learned potentials made this structure. NEP89 quenched the two films, and PET-MAD relaxed them, and then, with every mass set to 25 u, melted the middle of the stack at 5000 K, held it at 3200 K for 4.5 ps, cooled it to 1400 K in 9 ps and then to 100 K, and relaxed it. r²SCAN at 500 eV (PAW, Γ point, dipole correction) then relaxed it for up to 12 steps, towards 0.12 eV/Å. Atoms tagged 0 stayed where the potentials put them, and those tagged 2 moved as one body. The undoped stacks' and crystalline oxides' values were calculated beforehand in the DFT code, with the same PAW files. A threshold shift is the vacuum step of a blank, which is the same stack with a layer of HfO₂, less this stack's. In trials with Tc alone, no chain of bonds joined the silica to the hafnia in 8 of 11 cells. The shift of such a cell is that of two separate faces with the oxide between them, and not of a bonded gate stack.", "check_against_measurements": "This method missed its check: for six elements, differences between mean shifts were 0.32 V off, where 0.25 was allowed and predicting no change gives 0.44. That supports a large change's direction, and not its size. The other quantities are unchecked. No measured shift was compared for Ge. No measured shift was compared for Tc.", "limits": "There is no silicon channel, gate metal or fixed charge, and the layer was put at the interface by hand. The potentials have no explicit long-range electrostatics. PET-MAD's energies favour large dipoles more than r²SCAN's do, so it probably exaggerates differences between layers. The slab's free faces can set its gap. The melt's height is fixed by an assumed volume for each oxide, which the added thickness mostly repeats.", "note": "This is one small glass. Its step scatters from glass to glass by 0.6 to 1.2 V, depending on the layer, so only the mean of many is a prediction. A state's shares are as the DFT code divides it among the atoms, and another division would give other shares.", "zero_of_the_shifts": "The blank only adds HfO₂ to HfO₂, which should shift nothing, yet its vacuum step lies 0.26 ± 0.05 V from that of the stack with no layer, for an unknown cause. So the zero of these shifts is unsure by about that much, and those from the blank were mostly more negative than the measured ones.", "left_out_of_the_mean_because": "the gap was under 0.2 eV", "r2SCAN": {"vacuum_step_hafnia_less_silica_eV": -3.018, "slab_gap_eV": 0.079, "highest_filled_state_shares": {"O": 0.95, "Si": 0.03, "Hf": 0.01, "Tc": 0.0, "Ge": 0.01}, "lowest_empty_state_shares": {"O": 0.53, "Si": 0.0, "Hf": 0.02, "Tc": 0.45, "Ge": 0.0}, "threshold_shift_V": 1.157, "largest_force_left_eV_per_angstrom": 1.924, "dopants": {"Ge": {"effective_coordination_number": 3.99, "oxygen_bond_angstrom": 1.737, "share_of_its_oxygens_on_Si": 0.57, "share_of_its_oxygens_on_Hf": 0.29}, "Tc": {"effective_coordination_number": 3.94, "oxygen_bond_angstrom": 1.731, "share_of_its_oxygens_on_Si": 0.0, "share_of_its_oxygens_on_Hf": 0.56}}, "Si_O_Si_bridges": 45, "oxygens_on_one_Si": 6, "O_O_bonds": 0}, "structure_from_the_learned_potentials": {"cell_angstrom": [10.5, 10.5, 31.0], "elements": "O O O O Si O Si O O O O O Si O O Si Si Si O Si Si O O O Si O Si O O Si O O O Si O O O O O Si Si O O Si O O O O O Si Si O O O O O O Si Si O Si O O O Si Si O O Si O O Si O Hf Hf O O O O O O O O O O O O Hf O O Hf Hf O O O Hf Hf O O Hf O Hf Hf O Hf Hf Hf Hf O O Hf O Hf O O O O O O O O O O Hf O O O O Hf Hf Hf Hf O O O O Hf O Hf O O Hf O O O O O Tc O Tc Tc Tc Tc O Ge O O O O O O O O O O Tc O Ge O O O O O O O O O", "tags": "010011110010000101000110111100010010000011101100100010111111000110101101212112222211122112221222111211121121112222121111211121222112122222212111111111111111111111111111111111111", "positions_angstrom": [[7.958, 3.794, 7.379], [5.969, 1.888, 11.044], [5.118, 6.359, 5.079], [9.864, 5.05, 5.828], [3.017, 9.448, 9.397], [0.687, 3.172, 9.515], [3.288, 4.386, 10.613], [8.452, 1.741, 12.011], [9.252, 0.925, 7.53], [0.346, 1.408, 5.397], [4.645, 4.054, 11.401], [6.62, 9.999, 7.393], [1.799, 3.466, 8.341], [5.679, 4.941, 7.168], [5.818, 0.955, 5.22], [0.172, 7.929, 11.932], [1.825, 1.175, 6.075], [7.236, 0.928, 11.301], [1.164, 7.209, 6.286], [4.845, 2.131, 5.77], [5.746, 4.946, 5.535], [6.343, 3.838, 9.405], [7.296, 4.065, 11.786], [1.703, 10.051, 6.08], [0.726, 3.154, 11.149], [3.424, 8.428, 10.589], [6.992, 7.479, 10.638], [7.937, 6.672, 9.618], [5.318, 7.782, 7.408], [0.31, 5.913, 6.86], [3.46, 8.271, 5.734], [2.077, 3.926, 11.571], [8.858, 8.914, 8.559], [5.643, 9.071, 8.342], [10.276, 7.551, 10.379], [2.117, 8.838, 8.159], [7.311, 4.863, 5.07], [4.976, 3.59, 5.018], [1.847, 2.175, 7.363], [2.095, 8.552, 6.56], [9.274, 7.443, 9.124], [0.461, 9.548, 11.954], [8.52, 1.338, 17.717], [9.296, 1.217, 5.901], [6.058, 6.476, 11.462], [3.2, 3.704, 9.122], [4.357, 10.012, 8.66], [9.771, 6.56, 7.885], [7.942, 8.3, 11.664], [6.4, 3.652, 7.852], [5.002, 7.804, 5.808], [8.697, 2.614, 5.325], [1.591, 7.201, 12.087], [8.28, 0.032, 5.351], [10.288, 0.257, 9.723], [7.732, 0.44, 9.825], [3.194, 5.964, 10.368], [8.976, 0.011, 8.861], [8.566, 3.305, 12.46], [9.845, 7.474, 13.22], [6.719, 10.214, 5.755], [3.318, 1.574, 5.497], [5.481, 2.404, 7.281], [0.824, 1.641, 11.714], [0.825, 0.241, 10.933], [8.514, 4.124, 5.882], [2.258, 0.131, 10.168], [6.064, 8.851, 5.131], [6.066, 3.487, 10.935], [6.161, 8.548, 9.754], [1.253, 4.799, 7.592], [3.055, 7.126, 11.482], [6.297, 2.428, 24.158], [8.9, 9.427, 21.809], [7.762, 2.425, 25.55], [7.184, 5.332, 20.538], [2.106, 9.597, 16.771], [1.044, 5.928, 24.161], [1.044, 9.432, 24.158], [1.047, 2.431, 24.167], [9.02, 9.441, 23.96], [3.808, 7.682, 25.917], [8.364, 6.387, 15.568], [4.826, 9.596, 17.364], [0.78, 0.464, 18.606], [6.614, 4.174, 25.98], [3.771, 9.442, 23.961], [0.974, 0.69, 20.515], [0.874, 5.862, 20.256], [3.806, 4.18, 25.927], [5.184, 7.676, 24.451], [7.766, 5.925, 25.549], [5.967, 5.258, 14.234], [1.369, 7.681, 25.97], [9.022, 2.429, 23.968], [5.178, 0.678, 24.45], [6.305, 0.574, 20.595], [2.409, 1.139, 22.298], [1.402, 4.432, 15.485], [10.428, 0.681, 24.452], [2.64, 4.421, 22.063], [9.442, 10.233, 18.352], [7.501, 4.659, 15.371], [6.619, 7.676, 25.976], [4.24, 8.01, 18.669], [9.543, 7.885, 15.208], [7.767, 9.43, 25.547], [3.837, 9.285, 21.877], [10.184, 0.622, 22.283], [9.163, 4.274, 19.11], [2.516, 5.928, 25.547], [6.294, 9.427, 24.161], [2.515, 2.429, 25.555], [9.054, 4.18, 25.924], [6.803, 3.888, 17.073], [1.362, 0.678, 25.979], [4.822, 9.456, 20.081], [1.224, 3.815, 18.198], [1.93, 2.616, 20.438], [10.073, 3.848, 22.112], [9.053, 0.678, 25.925], [10.247, 7.923, 22.304], [7.617, 0.534, 22.169], [0.276, 4.048, 20.182], [6.611, 0.678, 25.976], [9.388, 3.844, 16.476], [3.804, 0.681, 25.923], [1.366, 4.182, 25.982], [10.431, 7.681, 24.448], [8.792, 2.243, 21.856], [0.99, 7.746, 20.671], [10.43, 4.178, 24.456], [2.529, 7.175, 22.025], [9.021, 5.931, 23.964], [9.058, 7.682, 25.917], [3.774, 5.926, 23.964], [2.515, 9.433, 25.545], [3.771, 2.433, 23.969], [5.178, 4.174, 24.455], [4.176, 6.209, 20.116], [6.295, 5.924, 24.165], [7.835, 2.972, 18.48], [5.048, 0.348, 22.259], [7.454, 7.868, 21.588], [6.26, 7.336, 18.888], [5.81, 1.454, 18.601], [9.944, 3.87, 11.814], [2.656, 8.377, 15.773], [2.044, 9.56, 21.156], [7.457, 6.928, 20.103], [0.428, 4.577, 16.839], [5.029, 0.826, 17.128], [3.924, 5.98, 21.83], [3.685, 7.284, 16.756], [7.365, 9.043, 13.168], [10.196, 9.379, 20.204], [3.533, 9.126, 14.558], [8.435, 9.374, 14.463], [7.787, 9.94, 19.848], [4.567, 2.541, 21.058], [8.997, 7.059, 19.43], [5.104, 4.752, 22.292], [3.536, 1.552, 16.938], [9.865, 1.975, 20.206], [3.862, 6.79, 12.856], [3.118, 2.676, 21.88], [2.434, 7.978, 19.2], [5.551, 6.533, 13.156], [1.228, 7.653, 15.105], [5.936, 1.124, 15.759], [9.597, 8.955, 16.925], [8.449, 3.559, 14.031], [6.633, 10.41, 12.392], [4.954, 7.545, 22.296], [0.227, 6.242, 17.112], [7.249, 2.431, 20.456], [6.14, 8.016, 13.872]]}, "structure_after_r2SCAN": {"cell_angstrom": [10.5, 10.5, 31.0], "elements": "O O O O Si O Si O O O O O Si O O Si Si Si O Si Si O O O Si O Si O O Si O O O Si O O O O O Si Si O O Si O O O O O Si Si O O O O O O Si Si O Si O O O Si Si O O Si O O Si O Hf Hf O O O O O O O O O O O O Hf O O Hf Hf O O O Hf Hf O O Hf O Hf Hf O Hf Hf Hf Hf O O Hf O Hf O O O O O O O O O O Hf O O O O Hf Hf Hf Hf O O O O Hf O Hf O O Hf O O O O O Tc O Tc Tc Tc Tc O Ge O O O O O O O O O O Tc O Ge O O O O O O O O O", "tags": "010011110010000101000110111100010010000011101100100010111111000110101101212112222211122112221222111211121121112222121111211121222112122222212111111111111111111111111111111111111", "positions_angstrom": [[7.958, 3.794, 7.379], [6.0, 1.903, 11.06], [5.118, 6.359, 5.079], [9.864, 5.05, 5.828], [3.016, 9.461, 9.377], [0.689, 3.16, 9.509], [3.317, 4.383, 10.605], [8.473, 1.764, 12.033], [9.252, 0.925, 7.53], [0.346, 1.408, 5.397], [4.648, 4.024, 11.428], [6.62, 9.999, 7.393], [1.799, 3.466, 8.341], [5.679, 4.941, 7.168], [5.818, 0.955, 5.22], [0.253, 7.928, 11.839], [1.825, 1.175, 6.075], [7.266, 0.949, 11.296], [1.164, 7.209, 6.286], [4.845, 2.131, 5.77], [5.746, 4.946, 5.535], [6.341, 3.848, 9.41], [7.303, 4.08, 11.789], [1.703, 10.051, 6.08], [0.753, 3.168, 11.13], [3.407, 8.445, 10.576], [7.004, 7.497, 10.63], [7.948, 6.672, 9.634], [5.318, 7.782, 7.408], [0.31, 5.913, 6.86], [3.46, 8.271, 5.734], [2.08, 3.979, 11.56], [8.858, 8.914, 8.559], [5.643, 9.071, 8.342], [10.293, 7.577, 10.329], [2.117, 8.838, 8.159], [7.311, 4.863, 5.07], [4.976, 3.59, 5.018], [1.847, 2.175, 7.363], [2.095, 8.552, 6.56], [9.268, 7.446, 9.099], [0.58, 9.532, 11.922], [9.04, 1.683, 17.524], [9.296, 1.217, 5.901], [6.062, 6.504, 11.468], [3.198, 3.69, 9.133], [4.357, 10.012, 8.66], [9.771, 6.56, 7.885], [7.966, 8.287, 11.684], [6.4, 3.652, 7.852], [5.002, 7.804, 5.808], [8.697, 2.614, 5.325], [1.606, 7.094, 11.984], [8.28, 0.032, 5.351], [10.296, 0.243, 9.736], [7.758, 0.456, 9.832], [3.329, 5.963, 10.357], [8.99, 0.012, 8.855], [8.595, 3.336, 12.416], [9.936, 7.48, 13.16], [6.719, 10.214, 5.755], [3.318, 1.574, 5.497], [5.481, 2.404, 7.281], [0.854, 1.658, 11.713], [0.871, 0.264, 10.907], [8.514, 4.124, 5.882], [2.289, 0.178, 10.132], [6.064, 8.851, 5.131], [6.072, 3.496, 10.933], [6.182, 8.576, 9.764], [1.253, 4.799, 7.592], [3.091, 7.123, 11.442], [7.024, 2.798, 23.841], [9.575, 9.746, 21.503], [8.489, 2.795, 25.233], [7.354, 5.942, 19.76], [2.365, 10.958, 15.601], [1.771, 6.298, 23.844], [1.771, 9.802, 23.84], [1.774, 2.801, 23.85], [9.747, 9.811, 23.643], [4.535, 8.052, 25.599], [8.474, 6.504, 15.514], [4.86, 11.118, 17.199], [1.364, 0.728, 18.207], [7.341, 4.543, 25.663], [4.498, 9.812, 23.644], [1.589, 1.057, 20.068], [1.415, 6.34, 19.787], [4.533, 4.55, 25.61], [5.911, 8.046, 24.134], [8.494, 6.295, 25.232], [5.989, 5.349, 14.21], [2.096, 8.05, 25.652], [9.749, 2.799, 23.651], [5.905, 1.048, 24.133], [6.991, 1.019, 20.317], [3.26, 1.429, 22.03], [1.512, 4.031, 15.003], [11.155, 1.051, 24.135], [3.328, 4.708, 22.003], [9.966, 10.536, 18.038], [7.58, 4.821, 15.222], [7.346, 8.046, 25.659], [4.744, 9.167, 18.019], [9.739, 7.968, 15.053], [8.494, 9.799, 25.229], [4.502, 9.777, 21.533], [10.926, 0.981, 21.932], [9.602, 4.76, 19.014], [3.243, 6.298, 25.229], [7.021, 9.797, 23.844], [3.242, 2.799, 25.238], [9.781, 4.55, 25.606], [6.952, 3.941, 16.981], [2.089, 1.048, 25.662], [5.352, 10.213, 19.743], [1.577, 4.169, 17.779], [2.568, 3.01, 20.111], [10.823, 4.219, 21.791], [9.78, 1.047, 25.608], [10.981, 8.292, 21.983], [8.367, 0.873, 21.858], [0.806, 4.511, 19.82], [7.338, 1.048, 25.658], [9.591, 4.115, 16.426], [4.531, 1.051, 25.606], [2.093, 4.552, 25.664], [11.158, 8.051, 24.131], [9.546, 2.589, 21.581], [1.706, 8.156, 20.338], [11.157, 4.547, 24.138], [3.198, 7.502, 21.712], [9.748, 6.301, 23.647], [9.785, 8.052, 25.6], [4.501, 6.296, 23.647], [3.242, 9.802, 25.228], [4.498, 2.803, 23.652], [5.906, 4.544, 24.138], [4.576, 6.113, 19.895], [7.022, 6.294, 23.847], [8.384, 3.326, 18.309], [5.802, 0.733, 21.993], [8.196, 8.162, 21.129], [6.442, 8.127, 18.472], [6.498, 2.061, 18.503], [9.968, 3.889, 11.781], [2.828, 9.485, 14.98], [2.686, 9.999, 20.867], [7.789, 7.545, 19.51], [0.751, 4.657, 16.327], [5.576, 2.217, 16.888], [4.657, 6.395, 21.543], [4.041, 8.763, 16.132], [7.372, 9.064, 13.151], [10.824, 9.701, 19.865], [3.573, 9.796, 13.531], [8.493, 9.382, 14.418], [8.353, 10.235, 19.543], [5.205, 2.957, 20.829], [9.197, 7.51, 18.615], [5.842, 5.16, 21.98], [4.272, 3.215, 16.837], [10.544, 2.378, 19.845], [3.852, 6.885, 12.867], [3.693, 3.03, 21.529], [3.256, 8.455, 18.934], [5.537, 6.627, 13.134], [1.415, 8.518, 14.75], [6.273, 2.066, 15.348], [9.998, 9.197, 16.707], [8.539, 3.662, 13.986], [6.66, 10.438, 12.4], [5.653, 7.946, 21.831], [0.681, 6.358, 16.159], [7.96, 2.87, 20.326], [6.126, 8.088, 13.885]]}, "run_times": ["melt and quench of 2 cells with the learned potential PET-MAD, 64 runs (177 atoms): 2,318 to 9,558 s each on 4 vCPUs (AMD EPYC, Intel Xeon).", "r²SCAN relaxation, 124 runs (177 atoms): 171 to 2,116 s each on 16 vCPUs (AMD EPYC, Intel Xeon).", "HSE06 single point, 3 runs (177 atoms): 938 to 993 s each on 16 vCPUs (AMD EPYC)."]}